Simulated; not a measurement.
{"formula": "WB4", "space_group": "P6_3/mmc", "property": "relaxed structure and ground state", "method": {"name": "r²SCAN+D4", "program": "dft", "in_general": "The crystal is relaxed with density functional theory in a plane-wave PAW code, using r²SCAN+D4, with spin. That is r²SCAN, a meta-GGA functional, with the D4 correction for dispersion forces. DFT starts from a learned potential's guess (PET-MAD or PET-OMat) where that lies near the starting structure, and from the starting structure too where the guess goes far. A few collinear magnetic orders are tried wherever a moment survives, and the relaxation keeps the starting symmetry unless such an order lowers it. All this is at 0 K, for perfectly ordered crystals, without zero-point energy, spin–orbit coupling or a Hubbard U. D4 adds an attraction between pairs of atoms, whose strength goes by their elements, their numbers of neighbours and their estimated charges, and a term for triples. For many elements the pairs' strength can change abruptly with the number of neighbours, which put steps of up to 40 meV per atom in the energies of their measured crystals as we scaled the cells. Such steps turned up with Be, Na, Mg, K, Ca, Cr, Mn, Fe, Co, Ni, Rb, Sr, Tc, Ru, Pd, In, Sn, Cs, Ba, Eu, Re, Os, Tl and Pb, though seldom with some of them. Smaller ones, of up to about 7 meV per atom, also turned up with some of the other elements, most often Mo and W.", "caveats": ["Two compounds called WB₄ have this group. This is the stoichiometric one, made under high pressure, and a model of the usual one, which is about WB₄.₂, is calculated apart."]}, "structure": {"cell": {"a": 2.942, "c": 10.936}, "sites": [["W", "2c", "1/3", "2/3", 0.25], ["B", "4f", "1/3", "2/3", 0.0457], ["B", "4f", "1/3", "2/3", 0.6112]], "relaxed_in": "r²SCAN+D4", "starting_structure": "a calculated one from the Open Quantum Materials Database", "before_relaxation": {"space_group": "P6_3/mmc", "cell": {"a": 2.951, "c": 10.999}, "sites": [["W", "2c", "1/3", "2/3", 0.25], ["B", "4f", "1/3", "2/3", 0.0454], ["B", "4f", "1/3", "2/3", 0.6109]]}}, "values": {"volume_Å3_per_atom": 8.2, "density_g_per_cm3": 9.2, "formation_energy_eV_per_atom": -0.255, "band_gap_eV": 0.0, "magnetic_order": "none"}, "notes_on_the_results": {"notes": ["Relaxed WB₄: space group P6_3/mmc, 10 atoms in the primitive cell, 8.20 Å³ per atom, 9.20 g/cm³", "Neighbours: W has 8 B (2 at 2.23 and 6 at 2.28 Å) and 6 W at 2.94 Å. B1 has 7 B (1 at 1.72, 3 at 1.84 and 3 at 1.97 Å) and 1 W at 2.23 Å. B2 has 4 B (1 at 1.72 and 3 at 1.84 Å) and 3 W at 2.28 Å.", "Formation energy: −0.255 eV per atom, from bcc W (space group Im-3m) and α-rhombohedral B (space group R-3m).", "Magnetism: no moments survive from a start with parallel spins.", "Band gap (r²SCAN+D4): none, so it is a metal. Its electrons could fill whole bands, but these overlap the next by at least 0.92 eV. The density of states at the Fermi level, averaged over about 0.1 eV, is 0.09 per eV per atom."]}, "run_times": {"this_calculation": ["The learned potential PET-MAD, first guess at the structure, which DFT may not use (10 atoms): 15 s on 4 vCPUs (AMD EPYC).", "r²SCAN+D4 single point, 4 runs (10 atoms): from 7 s (1,445 k-points) to 8 s (192 k-points, spin-polarised) on 4 vCPUs, summing to 29 s.", "r²SCAN+D4 relaxation (10 atoms, 676 k-points, 6 steps): 9 s on 4 vCPUs (AMD EPYC).", "r²SCAN+D4 single point with band energies (10 atoms, 676 k-points, bands at 216 k-points): 11 s on 4 vCPUs (AMD EPYC).", "Together these used 4.3 vCPU-minutes."]}}